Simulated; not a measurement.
{"formula": "SrRu2As2", "space_group": "I4/mmm", "property": "surface energy and work function", "of": {"face": "(0 0 1)", "termination": "half a plane of Sr, with As at 1.64 Å beneath it as cut"}, "method": {"name": "r²SCAN on a slab", "program": "dft", "known_error": "In our r²SCAN tests, work functions were 0.2 eV too low on average and up to 0.7 (37 faces of 16 crystals), and five elements' mean surface energies within 21% of measurement; compounds' are untested."}, "notes": ["The surface stress is rough: in our test on one face of a metal, it went from 0.8 to 1.9 N/m with the mesh and the thickness.", "The cut leaves half of one plane on each side, and a face that ends in a whole plane can have very different values.", "The cut breaks 23.1 Sr–As (3.37 Å) bonds per nm², for the two new faces together.", "The slab is bare and stoichiometric. A learned potential (PET-OMat) chose its cut and starting positions, from which r²SCAN relaxed it. A reconstruction may have been missed, and no other thickness was tried."], "values": {"surface_energy_J_per_m2": 0.73, "work_function_eV": 1.56, "tensile_surface_stress_averaged_over_directions_N_per_m": 1.0, "outer_atoms_move_out_from_slab_middle_A": {"Sr": -0.45}}, "structure": {"cell": {"a": 4.165, "c": 11.463}, "sites": [["Sr", "2a", 0, 0, 0], ["Ru", "4d", 0, 0.5, 0.25], ["As", "4e", 0, 0, 0.3565]], "relaxed_in": "r²SCAN", "starting_structure": "a calculated one from the Materials Project", "slab": {"atoms": 30, "thickness_A": 17.2, "surface_cell": {"a": 5.89, "b": 5.89, "gamma": 90.0}}}, "ground_state": {"method": "r²SCAN", "program": "dft", "energy_above_hull_meV_per_atom": 0, "magnetic_order": "none"}, "run_times": {"this_property": ["The learned potential PET-OMat, first guess at the structure, which DFT may not use (5 atoms): 7 s on 4 vCPUs (AMD EPYC).", "The learned potential PET-OMat, screening and relaxations of candidate slabs, 3 runs (at most 112 atoms): from 28 s (1 face) to 1.8 min (12 faces) on 16 vCPUs (AMD EPYC), summing to 3.2 min.", "r²SCAN relaxation in a fixed cell (30 atoms, 49 k-points, cell with vacuum, 5 steps): 95 s on 4 vCPUs (AMD EPYC 9R45).", "r²SCAN relaxation in a fixed cell, 2 runs (cell with vacuum): 26 s (20 atoms, 81 k-points, 5 steps) and 1.9 min (30 atoms, 45 k-points, 6 steps) on 16 vCPUs.", "r²SCAN single point, 4 runs: from 54 s (5 atoms, 2,873 k-points) to 5.3 min (30 atoms, 100 k-points, cell with vacuum) on 4 vCPUs (Intel Xeon), summing to 8.8 min.", "r²SCAN single point, 2 runs (cell with vacuum): 22 s (20 atoms, 169 k-points) and 49 s (30 atoms, 91 k-points) on 16 vCPUs (AMD EPYC).", "Together these used 2.5 vCPU-hours.", "These runs were for 3 cuts of its faces together."]}}